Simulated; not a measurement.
{"series": "Exchange of hydroxide, oxide or water for C₆H₆O₂, to give M(IV) with 2 × catecholate, at a net charge of 0", "what_changes": "the element M", "about": "These values are gathered from the members' own records, and the series may have further members that aren't given here. A pair of members is compared in the methods that have both. The methods disagree on it if two put it in opposite orders, each by more than any stated margin, and it's otherwise too close to tell if one is within that margin. Signs are counted likewise. A percentage is null where the mean size is within the margin. Agreement between methods doesn't show that they're right.", "quantities": [{"quantity": "log₁₀ K of exchange, with 12 outer waters", "methods_and_checks": ["Single points in def2-TZVPD and SMD water, with any CCSD(T) in a local approximation (DLPNO) and near its basis limit, on B3LYP-D4's structures and vibrations of the lowest forms that a learned potential proposed, at 25 °C. Any CCSD(T) has ωB97M-V's outer waters. All methods share their arrangements, which scatter by about 6 kJ/mol a solute, so small differences between members may be chance. We found too few measured constants of this sort to check it. As a rough guide, this is the check of our binding constants. Against 553 binding constants that were measured, or follow from measured constants, ωB97M-V's values with 12 outer waters were 2.5 powers of ten off on average (50% of their mean size), with a mean error of +1.8."], "members": [{"member": "Si", "note": "[Si(C₆H₅O₂)(OH)₃] + C₆H₆O₂ ⇌ [Si(C₆H₅O₂)₂(OH)₂] + H₂O.", "ωB97M-V": -2.7, "PBE0-D3(BJ)": -2.8, "r²SCAN-D4": -3.7}, {"member": "Ti", "note": "[Ti(C₆H₄O₂)(OH)₂(H₂O)₂] + C₆H₆O₂ ⇌ [Ti(C₆H₄O₂)₂(H₂O)₂] + 2 H₂O.", "ωB97M-V": 5.2, "PBE0-D3(BJ)": 7.4, "r²SCAN-D4": 6.9}, {"member": "Ge", "note": "[Ge(C₆H₄O₂)(OH)₂(H₂O)] + C₆H₆O₂ ⇌ [Ge(C₆H₄O₂)₂(H₂O)₂] + H₂O.", "ωB97M-V": 6.2, "PBE0-D3(BJ)": 6.0, "r²SCAN-D4": 6.8}, {"member": "Sn", "note": "[Sn(C₆H₄O₂)(OH)₂(H₂O)₂] + C₆H₆O₂ ⇌ [Sn(C₆H₄O₂)₂(H₂O)₂] + 2 H₂O.", "ωB97M-V": 1.6, "PBE0-D3(BJ)": 2.0, "r²SCAN-D4": 1.2}, {"member": "Hf", "note": "[Hf(C₆H₄O₂)(OH)₂(H₂O)₂] + C₆H₆O₂ ⇌ [Hf(C₆H₄O₂)₂(H₂O)₃] + H₂O.", "ωB97M-V": 6.9, "PBE0-D3(BJ)": 6.2, "r²SCAN-D4": 6.7}], "agreement": {"margin": 0.5, "all methods": {"on_each_member's_sign": {"agree": 5, "disagree": 0}, "on_each_pair's_order": {"agree": 7, "disagree": 2, "too_close_to_tell": 1}}, "PBE0-D3(BJ) against ωB97M-V": {"on_each_member's_sign": {"agree": 5, "disagree": 0}, "on_each_pair's_order": {"agree": 7, "disagree": 2, "too_close_to_tell": 1}, "mean_difference": 0.32, "mean_absolute_difference_as_percent_of_the_mean_size": 15.9, "mean_absolute_difference_in_changes_between_members_as_percent_of_their_mean_size": 26.9}, "r²SCAN-D4 against ωB97M-V": {"on_each_member's_sign": {"agree": 5, "disagree": 0}, "on_each_pair's_order": {"agree": 7, "disagree": 0, "too_close_to_tell": 3}, "mean_difference": 0.14, "mean_absolute_difference_as_percent_of_the_mean_size": 17.3, "mean_absolute_difference_in_changes_between_members_as_percent_of_their_mean_size": 26.9}}}, {"quantity": "log₁₀ K of exchange, with no outer waters", "methods_and_checks": ["Single points in def2-TZVPD and SMD water, with any CCSD(T) in a local approximation (DLPNO) and near its basis limit, on B3LYP-D4's structures and vibrations of the lowest forms that a learned potential proposed, at 25 °C. Each species' form was chosen by ωB97M-V, allowing for outer waters, and so needn't be its lowest without them, or in another method. We found too few measured constants of this sort to check it. As a rough guide, this is the check of our binding constants. Against 553 binding constants that were measured, or follow from measured constants, ωB97M-V's values with no outer waters were 9.3 powers of ten off on average (185% of their mean size), with a mean error of +9.3."], "members": [{"member": "Si", "note": "[Si(C₆H₅O₂)(OH)₃] + C₆H₆O₂ ⇌ [Si(C₆H₅O₂)₂(OH)₂] + H₂O.", "ωB97M-V": -1.9, "PBE0-D3(BJ)": -2.8, "r²SCAN-D4": -2.8, "LC-ωPBE-D3(BJ)": -1.6}, {"member": "Ti", "note": "[Ti(C₆H₄O₂)(OH)₂(H₂O)₂] + C₆H₆O₂ ⇌ [Ti(C₆H₄O₂)₂(H₂O)₂] + 2 H₂O.", "ωB97M-V": 1.6, "PBE0-D3(BJ)": 2.9, "r²SCAN-D4": 3.0, "LC-ωPBE-D3(BJ)": 2.1}, {"member": "Ge", "note": "[Ge(C₆H₄O₂)(OH)₂(H₂O)] + C₆H₆O₂ ⇌ [Ge(C₆H₄O₂)₂(H₂O)₂] + H₂O.", "ωB97M-V": -1.2, "PBE0-D3(BJ)": -1.8, "r²SCAN-D4": -0.6, "LC-ωPBE-D3(BJ)": -1.6}, {"member": "Sn", "note": "[Sn(C₆H₄O₂)(OH)₂(H₂O)₂] + C₆H₆O₂ ⇌ [Sn(C₆H₄O₂)₂(H₂O)₂] + 2 H₂O.", "ωB97M-V": 1.4, "PBE0-D3(BJ)": 1.8, "r²SCAN-D4": 1.6, "LC-ωPBE-D3(BJ)": 2.0}, {"member": "Hf", "note": "[Hf(C₆H₄O₂)(OH)₂(H₂O)₂] + C₆H₆O₂ ⇌ [Hf(C₆H₄O₂)₂(H₂O)₃] + H₂O.", "ωB97M-V": 2.7, "PBE0-D3(BJ)": 2.0, "r²SCAN-D4": 3.1, "LC-ωPBE-D3(BJ)": 2.1}], "agreement": {"margin": 0.5, "all methods": {"on_each_member's_sign": {"agree": 5, "disagree": 0}, "on_each_pair's_order": {"agree": 6, "disagree": 1, "too_close_to_tell": 3}}, "PBE0-D3(BJ) against ωB97M-V": {"on_each_member's_sign": {"agree": 5, "disagree": 0}, "on_each_pair's_order": {"agree": 7, "disagree": 1, "too_close_to_tell": 2}, "mean_difference": -0.1, "mean_absolute_difference_as_percent_of_the_mean_size": 44.3, "mean_absolute_difference_in_changes_between_members_as_percent_of_their_mean_size": 45.8}, "r²SCAN-D4 against ωB97M-V": {"on_each_member's_sign": {"agree": 5, "disagree": 0}, "on_each_pair's_order": {"agree": 8, "disagree": 0, "too_close_to_tell": 2}, "mean_difference": 0.34, "mean_absolute_difference_as_percent_of_the_mean_size": 39.8, "mean_absolute_difference_in_changes_between_members_as_percent_of_their_mean_size": 41.7}, "LC-ωPBE-D3(BJ) against ωB97M-V": {"on_each_member's_sign": {"agree": 5, "disagree": 0}, "on_each_pair's_order": {"agree": 6, "disagree": 0, "too_close_to_tell": 4}, "mean_difference": 0.08, "mean_absolute_difference_as_percent_of_the_mean_size": 27.3, "mean_absolute_difference_in_changes_between_members_as_percent_of_their_mean_size": 27.5}}}, {"quantity": "the product's shortest bond from the centre to that ligand, in Å", "methods_and_checks": ["B3LYP-D4 in C-PCM water, with no outer waters. Each species' form was chosen by ωB97M-V, allowing for outer waters, and so needn't be its lowest without them, or in another method."], "members": [{"member": "Si", "note": "In [Si(C₆H₅O₂)₂(OH)₂].", "B3LYP-D4": 1.64}, {"member": "Ti", "note": "In [Ti(C₆H₄O₂)₂(H₂O)₂].", "B3LYP-D4": 1.893}, {"member": "Ge", "note": "In [Ge(C₆H₄O₂)₂(H₂O)₂].", "B3LYP-D4": 1.852}, {"member": "Sn", "note": "In [Sn(C₆H₄O₂)₂(H₂O)₂].", "B3LYP-D4": 2.039}, {"member": "Hf", "note": "In [Hf(C₆H₄O₂)₂(H₂O)₃].", "B3LYP-D4": 2.058}]}]}